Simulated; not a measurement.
{"formula": "HfSb", "space_group": "P6_3/mmc", "property": "Bader charges", "method": {"name": "r²SCAN, with Bader's analysis of the density", "program": "our DFT code", "known_error": "In our tests on over 100 crystals, our DFT code's and VASP's mean charges of an element differed by 0.01 e in the median, and by about 0.3 e at most, in perchlorates, where our DFT code's match a calculation with all the electrons."}, "notes": ["A Bader charge is not an oxidation state: in a salt it's usually smaller, and in an alloy it also counts how the atoms share the space.", "Our own script averages the atoms' charges, and gives any maximum of the density on a bond between two like atoms of a non-metal or metalloid to those atoms.", "Electrons between the atoms, as in an electride, count as an atom's unless the density has a maximum there.", "The values leave out spin–orbit coupling."], "structure": {"cell": {"a": 4.193, "c": 6.524}, "sites": [["Hf", "2a", 0, 0, 0], ["Sb", "2c", "1/3", "2/3", 0.25]], "relaxed_in": "r²SCAN", "starting_structure": "a calculated one from the Alexandria database"}, "values": {"mean_charges_e": {"Hf": 1.42, "Sb": -1.42}, "mean_basin_volumes_Å3": {"Hf": 16.4, "Sb": 33.3}}, "ground_state": {"method": "r²SCAN", "program": "our DFT code", "energy_above_hull_meV_per_atom": 31, "magnetic_order": "none"}, "notes_on_the_results": {"notes": ["The remaining notes are on the crystal's structure and ground state.", "The crystal lies 31 meV per atom above another structure of this formula, one from the Materials Project in space group Cmcm."]}, "run_times": {"this_property": ["Our DFT code, r²SCAN single point with Bader charges (4 atoms, 2,560 k-points): 35 s on 4 vCPUs (Intel Xeon)."]}}